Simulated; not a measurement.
{"formula": "Bi4Ti3O12", "space_group": "Aea2", "property": "second-order optical susceptibility", "method": {"name": "r²SCAN perturbation theory to third order, for the electrons at low frequency with the ions held", "program": "The DFT code, with our own scripts for the figures over directions", "known_error": "In our tests on 17 crystals with gaps over 1.5 eV in r²SCAN, a main entry was typically 15% from the one measured with infrared light and at worst 3 times it, in NaNO₂, and small entries were far rougher."}, "notes": ["The response has local fields but no excitons, and keeps r²SCAN's own gap, which is about 2.9 eV on its k-mesh, though a mesh can miss the band edges.", "d is half of χ⁽²⁾, in Voigt's notation with x, y and z along a, b and c. Symmetry, and Kleinman's at low frequency, gives the entries that aren't listed, and all change sign in the inverted crystal.", "A powder's d is Kurtz and Perry's root mean square over orientations, which ignores phase matching. The largest d is a size, without its sign.", "Where a cation has a lone pair, as Pb, Bi and Sn can, r²SCAN can greatly overstate the polar distortion, as it did in PbTiO₃ and Sn₂P₂S₆.", "The tests that give the known error had no compound of Bi.", "The values leave out spin–orbit coupling.", "The remaining notes are on the crystal's structure and ground state.", "With spin–orbit coupling a gap in r²SCAN is usually too narrow, so it needn't be nearer the real one than the gap without."], "caution": "Some of these results are doubtful; see the notes after them.", "structure": {"cell": {"a": 5.425, "b": 33.003, "c": 5.478}, "sites": [["Bi", "8b", 0.0006, 0.0662, 0], ["Bi", "8b", 0.023, 0.2114, 0.0219], ["Ti", "4a", 0, 0, 0.4551], ["Ti", "8b", 0.002, 0.3723, 0.9498], ["O", "8b", 0.0578, 0.1801, 0.4408], ["O", "8b", 0.0701, 0.4416, 0.9042], ["O", "8b", 0.2059, 0.3766, 0.6389], ["O", "8b", 0.2272, 0.11, 0.7009], ["O", "8b", 0.2387, 0.2501, 0.7443], ["O", "8b", 0.2454, 0.0092, 0.1687]], "relaxed_in": "r²SCAN", "starting_structure": "a calculated one from the Materials Project"}, "values": {"powder_d_pm_per_V": 7.49, "largest_d_with_pump_and_harmonic_polarised_alike_pm_per_V": 16.4, "light_polarised_for_that_d": "along c", "d_pm_per_V": {"d33": -16.4, "d32": -2.74, "d31": 0.53}, "refractive_indices_for_light_polarised": {"along a": 2.561, "along b": 2.459, "along c": 2.468}, "miller_ratio_pm_per_V": 0.052}, "measured": ["Measured on Bi4Ti3O12 (phase not stated): refractive index 2.6725 (at 589 nm).", "Measured on Bi4Ti3O12 (phase not stated): refractive index 2.59 (single crystal)."], "ground_state": {"method": "r²SCAN", "program": "dft", "energy_above_hull_meV_per_atom": 0, "magnetic_order": "none"}, "notes_on_the_results": {"notes": ["Miller's ratio is the powder's d over the cube of the mean linear susceptibility. The run bounds its own numerical error at 0.01 pm/V in an entry of d.", "A vibration at Γ is imaginary, at 54i cm⁻¹, so in r²SCAN the crystal would distort, unless zero-point motion or heat holds it. The values are for the structure as it stands.", "The remaining notes are on the crystal's structure and ground state.", "The ground state's band edges weren't searched for again with spin–orbit coupling, so its gap with that may be too wide.", "Without spin–orbit coupling, a wide gap in r²SCAN of an oxide of Bi is typically within about 10% of the measured edge of absorption."]}, "run_times": {"this_property": ["r²SCAN DFPT Raman tensors and χ⁽²⁾ with their ground state (38 atoms, 36 k-points, 72-point k-mesh for the density and further k-points of its own for the field's response): 6.5 min on 16 vCPUs (AMD EPYC)."]}}